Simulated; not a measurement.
{"material": "amorphous SiO₂/largely crystalline HfO₂ with an oxide layer of 50% Ge and 50% Ho", "family": "dipole layers between amorphous silica and largely crystalline hafnia", "design": {"dopant": "Ho", "codopant": "Ge", "share": 50}, "added_cations_1e14_per_cm2": {"Ge": 3.63, "Ho": 3.63}, "method": "Learned potentials made this structure. NEP89 quenched the two films, and PET-MAD relaxed them, and then, with every mass set to 25 u, melted the middle of the stack at 5000 K, held it at 3200 K for 4.5 ps, cooled it to 1400 K in 9 ps and then to 100 K, and relaxed it. r²SCAN in our DFT code at 500 eV (PAW, Γ point, dipole correction) then relaxed it for up to 12 steps, towards 0.12 eV/Å. Atoms tagged 0 stayed where the potentials put them, and those tagged 2 moved as one body. The undoped stacks' and crystalline oxides' values were calculated beforehand in our DFT code, with the same PAW files. A threshold shift is the vacuum step of a blank, which is the same stack with a layer of HfO₂, less this stack's. The learned potential is poor for open 4f shells, so it melted Y in place of Ho, and only the DFT relaxation tells the two apart. There Ho is trivalent, with its 4f electrons held in the core, so their levels are left out of the gap.", "check_against_measurements": "This method missed its check: for six elements, differences between mean shifts were 0.32 V off, where 0.25 was allowed and predicting no change gives 0.44. That supports a large change's direction, and not its size. The other quantities are unchecked. No measured shift was compared for Ge. No measured shift was compared for Ho.", "limits": "There is no silicon channel, gate metal or fixed charge, and the layer was put at the interface by hand. The potentials have no explicit long-range electrostatics. PET-MAD's energies favour large dipoles more than r²SCAN's do, so it probably exaggerates differences between layers. The slab's free faces can set its gap. The melt's height is fixed by an assumed volume for each oxide, which the added thickness mostly repeats.", "note": "This is one small glass. Its step scatters from glass to glass by 0.6 to 1.2 V, depending on the layer, so only the mean of many is a prediction. A state's shares are as our DFT code divides it among the atoms, and another division would give other shares.", "caution": "Some of these results are doubtful; see the notes after them.", "zero_of_the_shifts": "The blank only adds HfO₂ to HfO₂, which should shift nothing, yet its vacuum step lies 0.26 ± 0.05 V from that of the stack with no layer, for an unknown cause. So the zero of these shifts is unsure by about that much, and those from the blank were mostly more negative than the measured ones. This layer's mean shift is negative from the blank and positive from the stack with no layer, so the calculation doesn't show which way it moves a threshold.", "threshold_shift_of_all_cells_V": {"mean": -0.225, "standard_error": 0.069, "cells": 126, "mean_from_the_stack_with_no_layer": 0.033}, "left_out_of_the_mean_because": "the gap was under 0.2 eV", "r2SCAN": {"vacuum_step_hafnia_less_silica_eV": -1.175, "slab_gap_eV": 0.025, "highest_filled_state_shares": {"O": 0.61, "Si": 0.02, "Hf": 0.0, "Ge": 0.36, "Ho": 0.0}, "lowest_empty_state_shares": {"O": 0.95, "Si": 0.0, "Hf": 0.04, "Ge": 0.0, "Ho": 0.0}, "threshold_shift_V": -0.769, "largest_force_left_eV_per_angstrom": 0.115, "dopants": {"Ge": {"effective_coordination_number": 3.47, "oxygen_bond_angstrom": 1.777, "share_of_its_oxygens_on_Si": 0.62, "share_of_its_oxygens_on_Hf": 0.31}, "Ho": {"effective_coordination_number": 5.66, "oxygen_bond_angstrom": 2.276, "share_of_its_oxygens_on_Si": 0.33, "share_of_its_oxygens_on_Hf": 0.9}}, "Si_O_Si_bridges": 37, "oxygens_on_one_Si": 22, "O_O_bonds": 0}, "structure_from_the_learned_potentials": {"cell_angstrom": [10.5, 10.5, 29.0], "elements": "O O O O O Si Si O Si Si Si Si O O O O O O Si O O O Si O Si Si O Si Si O O O O O O Si O O O O Si O O O O Si Si Si O O O Si Si Si O O O O O O O Si O O O Si O O Si Si O O Hf Hf O Hf Hf O Hf O O O O O Hf O O O O Hf O O Hf Hf Hf Hf Hf O Hf O O Hf Hf O O O O O O O O Hf O O Hf O Hf O O O O O Hf O O Hf O O O O O Hf O O O O Hf O Hf O O O Hf O O Ge O O Ho Ho O Ge O O O O O O O O Ho Ge Ge O O Ho", "tags": "1110001010101101001111000100110001011100111010110101001111011100011100002121211222111211111221211111222121112222222222212111111221222111211212221111111111111111111111", "positions_angstrom": [[6.77, 8.983, 11.99], [10.264, 8.224, 7.699], [3.59, 5.954, 14.085], [3.056, 2.138, 5.167], [9.836, 2.84, 7.46], [6.588, 8.017, 8.417], [0.536, 2.876, 13.394], [6.633, 6.939, 7.212], [2.78, 8.221, 9.232], [5.746, 5.693, 6.724], [5.81, 2.522, 11.358], [9.728, 3.36, 5.906], [9.83, 9.415, 9.98], [1.062, 7.51, 17.869], [7.892, 8.933, 8.262], [3.474, 0.097, 11.988], [4.562, 0.267, 6.334], [6.863, 2.815, 7.4], [6.585, 7.421, 11.522], [10.185, 7.681, 12.067], [4.265, 2.471, 11.945], [6.405, 7.41, 9.895], [1.737, 2.535, 6.001], [1.404, 1.349, 7.077], [3.181, 6.99, 6.58], [0.068, 7.105, 8.845], [0.522, 5.616, 8.409], [4.098, 9.515, 7.201], [9.045, 0.281, 17.964], [2.762, 8.32, 13.276], [2.936, 9.624, 8.353], [5.341, 8.984, 8.09], [10.031, 4.957, 6.031], [1.163, 9.736, 11.774], [1.696, 6.51, 6.179], [10.154, 9.23, 11.547], [3.408, 8.426, 10.696], [4.698, 3.892, 15.247], [3.284, 7.019, 8.215], [5.412, 4.876, 8.086], [2.686, 9.193, 11.954], [0.458, 1.992, 9.545], [9.054, 10.212, 12.208], [1.871, 3.975, 6.769], [1.687, 2.269, 12.35], [6.883, 3.196, 5.805], [3.616, 3.854, 16.463], [3.157, 1.539, 12.616], [3.531, 8.483, 6.078], [4.615, 3.733, 17.766], [0.426, 2.668, 5.045], [2.755, 7.231, 14.494], [5.512, 3.273, 8.2], [0.095, 1.511, 8.032], [9.229, 6.805, 9.666], [7.849, 6.468, 11.972], [1.308, 7.717, 9.664], [0.885, 4.299, 13.984], [6.562, 4.777, 5.676], [6.697, 1.16, 11.671], [1.193, 7.038, 15.014], [9.375, 9.379, 8.46], [9.449, 0.382, 7.935], [4.343, 6.039, 6.0], [8.344, 2.953, 5.197], [7.437, 10.395, 12.476], [5.637, 2.741, 9.726], [5.408, 6.724, 12.34], [0.892, 5.282, 6.871], [4.426, 1.811, 5.958], [4.299, 2.592, 7.381], [5.72, 2.302, 5.11], [7.399, 1.799, 23.525], [0.53, 8.534, 19.74], [2.146, 0.655, 23.944], [2.024, 5.856, 18.795], [3.898, 1.806, 23.525], [2.72, 1.739, 19.367], [7.527, 8.673, 19.845], [2.143, 5.909, 23.952], [0.395, 3.059, 21.946], [9.146, 8.349, 23.894], [5.697, 9.555, 20.284], [10.371, 9.825, 18.037], [3.924, 3.307, 19.8], [5.65, 0.655, 23.948], [7.358, 4.408, 18.266], [9.037, 4.077, 20.224], [3.815, 5.364, 19.42], [7.192, 2.752, 19.5], [1.694, 10.23, 15.987], [0.393, 5.584, 22.138], [3.893, 7.059, 23.522], [0.54, 8.632, 16.272], [9.146, 9.716, 22.416], [8.697, 1.901, 14.714], [8.962, 5.626, 18.769], [2.638, 2.512, 16.534], [5.349, 5.049, 13.47], [1.676, 6.998, 20.262], [9.143, 5.907, 23.955], [0.395, 1.802, 23.525], [5.647, 9.72, 22.419], [5.824, 4.223, 20.255], [5.645, 5.911, 23.952], [2.535, 5.044, 16.748], [7.663, 9.9, 18.181], [6.019, 8.718, 16.02], [7.398, 0.334, 22.127], [5.645, 3.097, 23.899], [9.147, 3.094, 23.908], [2.145, 9.723, 22.416], [2.142, 8.35, 23.888], [0.395, 8.31, 21.935], [7.396, 7.056, 23.524], [0.395, 0.337, 22.13], [9.145, 4.466, 22.433], [7.405, 3.057, 21.946], [5.642, 8.351, 23.894], [2.222, 9.738, 20.229], [3.896, 8.311, 21.936], [9.223, 9.66, 20.387], [6.819, 3.918, 16.247], [2.013, 4.15, 20.283], [4.415, 10.174, 17.607], [3.991, 0.117, 19.565], [8.831, 0.753, 16.41], [7.4, 8.306, 21.938], [3.895, 5.583, 22.139], [6.748, 2.153, 17.629], [3.899, 0.337, 22.132], [5.646, 4.471, 22.43], [2.148, 3.096, 23.9], [5.327, 1.714, 19.855], [0.302, 4.685, 18.3], [10.29, 4.732, 11.186], [0.394, 7.058, 23.522], [7.067, 6.862, 19.194], [5.56, 5.748, 18.57], [9.144, 0.65, 23.946], [9.386, 7.304, 19.694], [7.398, 5.583, 22.138], [2.143, 4.47, 22.428], [3.898, 3.059, 21.943], [9.039, 6.13, 16.826], [9.445, 6.24, 11.336], [9.298, 8.521, 15.522], [6.274, 3.852, 12.11], [6.468, 0.43, 16.308], [7.573, 7.185, 15.565], [6.767, 2.295, 15.037], [1.074, 3.61, 10.243], [9.086, 1.592, 18.977], [4.378, 7.462, 18.283], [3.322, 1.344, 14.216], [0.554, 1.824, 14.726], [3.296, 8.084, 15.786], [9.508, 2.58, 12.995], [6.042, 5.884, 16.678], [6.974, 5.29, 14.5], [0.313, 5.053, 15.915], [2.082, 1.282, 15.45], [4.532, 8.494, 16.925], [8.862, 3.606, 15.784], [7.43, 0.16, 14.062], [0.405, 2.801, 19.72]]}, "structure_after_r2SCAN": {"cell_angstrom": [10.5, 10.5, 29.0], "elements": "O O O O O Si Si O Si Si Si Si O O O O O O Si O O O Si O Si Si O Si Si O O O O O O Si O O O O Si O O O O Si Si Si O O O Si Si Si O O O O O O O Si O O O Si O O Si Si O O Hf Hf O Hf Hf O Hf O O O O O Hf O O O O Hf O O Hf Hf Hf Hf Hf O Hf O O Hf Hf O O O O O O O O Hf O O Hf O Hf O O O O O Hf O O Hf O O O O O Hf O O O O Hf O Hf O O O Hf O O Ge O O Ho Ho O Ge O O O O O O O O Ho Ge Ge O O Ho", "tags": "1110001010101101001111000100110001011100111010110101001111011100011100002121211222111211111221211111222121112222222222212111111221222111211212221111111111111111111111", "positions_angstrom": [[6.786, 8.941, 12.075], [10.267, 8.23, 7.697], [3.608, 5.958, 14.115], [3.056, 2.138, 5.167], [9.836, 2.84, 7.46], [6.588, 8.017, 8.417], [0.546, 2.912, 13.373], [6.633, 6.939, 7.212], [2.778, 8.22, 9.228], [5.746, 5.693, 6.724], [5.799, 2.496, 11.348], [9.728, 3.36, 5.906], [9.82, 9.403, 9.982], [1.192, 7.598, 17.897], [7.892, 8.933, 8.262], [3.43, 0.1, 11.979], [4.562, 0.267, 6.334], [6.863, 2.815, 7.4], [6.57, 7.407, 11.526], [10.128, 7.653, 12.062], [4.222, 2.466, 11.829], [6.399, 7.438, 9.907], [1.737, 2.535, 6.001], [1.404, 1.349, 7.077], [3.181, 6.99, 6.58], [0.071, 7.109, 8.834], [0.522, 5.616, 8.409], [4.098, 9.515, 7.201], [9.151, 0.361, 18.001], [2.789, 8.326, 13.29], [2.936, 9.624, 8.353], [5.341, 8.984, 8.09], [10.031, 4.957, 6.031], [1.141, 9.69, 11.806], [1.696, 6.51, 6.179], [10.132, 9.209, 11.548], [3.4, 8.418, 10.699], [4.774, 3.942, 15.259], [3.284, 7.019, 8.215], [5.412, 4.876, 8.086], [2.677, 9.178, 11.956], [0.449, 1.997, 9.559], [9.046, 10.205, 12.215], [1.871, 3.975, 6.769], [1.661, 2.312, 12.288], [6.883, 3.196, 5.805], [3.688, 3.906, 16.464], [3.129, 1.564, 12.548], [3.531, 8.483, 6.078], [4.714, 3.78, 17.757], [0.426, 2.668, 5.045], [2.807, 7.262, 14.521], [5.512, 3.273, 8.2], [0.095, 1.511, 8.032], [9.223, 6.786, 9.638], [7.812, 6.396, 11.927], [1.303, 7.713, 9.665], [0.911, 4.325, 13.974], [6.562, 4.777, 5.676], [6.661, 1.12, 11.702], [1.252, 7.074, 15.078], [9.372, 9.379, 8.456], [9.449, 0.382, 7.935], [4.343, 6.039, 6.0], [8.344, 2.953, 5.197], [7.435, 10.38, 12.506], [5.681, 2.748, 9.726], [5.385, 6.707, 12.328], [0.892, 5.282, 6.871], [4.426, 1.811, 5.958], [4.299, 2.592, 7.381], [5.72, 2.302, 5.11], [7.522, 1.882, 23.516], [0.642, 8.623, 19.75], [2.269, 0.739, 23.935], [2.101, 5.903, 18.78], [4.021, 1.889, 23.516], [2.816, 1.807, 19.398], [7.639, 8.735, 19.851], [2.266, 5.993, 23.943], [0.518, 3.142, 21.937], [9.269, 8.432, 23.885], [5.817, 9.631, 20.27], [10.486, 9.912, 18.046], [4.026, 3.36, 19.814], [5.773, 0.739, 23.939], [7.471, 4.457, 18.254], [9.155, 4.171, 20.218], [3.905, 5.404, 19.379], [7.306, 2.843, 19.546], [1.776, 10.282, 15.961], [0.516, 5.668, 22.129], [4.016, 7.143, 23.513], [0.62, 8.701, 16.307], [9.269, 9.8, 22.406], [8.753, 1.922, 14.712], [9.058, 5.694, 18.757], [2.676, 2.585, 16.503], [5.377, 5.063, 13.477], [1.834, 7.073, 20.283], [9.266, 5.991, 23.946], [0.518, 1.885, 23.516], [5.77, 9.804, 22.41], [5.935, 4.318, 20.243], [5.768, 5.995, 23.942], [2.621, 5.106, 16.762], [7.774, 9.972, 18.199], [6.142, 8.739, 16.045], [7.521, 0.417, 22.118], [5.768, 3.181, 23.89], [9.27, 3.177, 23.898], [2.268, 9.806, 22.407], [2.265, 8.434, 23.879], [0.518, 8.394, 21.926], [7.519, 7.14, 23.515], [0.518, 0.421, 22.12], [9.268, 4.55, 22.424], [7.528, 3.14, 21.937], [5.765, 8.435, 23.885], [2.346, 9.794, 20.211], [4.019, 8.395, 21.927], [9.336, 9.731, 20.37], [6.908, 3.948, 16.251], [2.111, 4.249, 20.272], [4.539, 10.235, 17.598], [4.127, 0.184, 19.568], [8.922, 0.825, 16.441], [7.523, 8.389, 21.929], [4.018, 5.667, 22.13], [6.827, 2.19, 17.667], [4.022, 0.421, 22.123], [5.769, 4.555, 22.421], [2.27, 3.18, 23.89], [5.443, 1.795, 19.868], [0.388, 4.741, 18.283], [10.233, 4.678, 11.192], [0.517, 7.142, 23.512], [7.204, 6.914, 19.195], [5.679, 5.823, 18.576], [9.267, 0.734, 23.936], [9.525, 7.36, 19.677], [7.52, 5.667, 22.129], [2.266, 4.553, 22.419], [4.02, 3.142, 21.934], [9.151, 6.209, 16.777], [9.411, 6.225, 11.293], [9.335, 8.61, 15.603], [6.258, 3.788, 12.176], [6.608, 0.422, 16.358], [7.634, 7.203, 15.531], [6.836, 2.298, 15.09], [0.994, 3.632, 10.226], [9.187, 1.679, 18.999], [4.513, 7.524, 18.281], [3.324, 1.444, 14.153], [0.588, 1.851, 14.698], [3.4, 8.134, 15.782], [9.519, 2.608, 12.982], [6.183, 5.948, 16.684], [7.023, 5.324, 14.487], [0.405, 5.082, 15.904], [2.13, 1.344, 15.417], [4.633, 8.556, 16.916], [8.933, 3.642, 15.779], [7.472, 0.171, 14.1], [0.502, 2.901, 19.734]]}, "notes_on_the_results": {"known_limit": "Where our DFT code holds a lanthanide's 4f shell in the core, it uses pslibrary's PAW files with an added f projector. That projector was set by agreement with VASP, so a repeat in VASP isn't wholly independent. "}, "run_times": ["melt and quench of 2 cells with the learned potential PET-MAD, 64 runs (166 atoms): 2,345 to 5,804 s each on 4 vCPUs (AMD EPYC, Intel Xeon).", "r²SCAN relaxation in our DFT code, 127 runs (166 atoms): 104 to 1,293 s each on 16 vCPUs (AMD EPYC, Intel Xeon).", "HSE06 single point in our DFT code, 4 runs (166 atoms): 643 to 992 s each on 16 vCPUs (AMD EPYC)."]}